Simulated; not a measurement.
{"formula": "Hf2Cu2Ga3", "space_group": "Cmcm", "property": "plasma frequency and Fermi velocity", "method": {"name": "r²SCAN", "program": "The DFT code and BoltzTraP2 26.3.1", "known_error": "In our tests on 28 metals, its plasma frequencies missed the measured ones by 13% in the median and were mostly too high, most of all in the magnets Fe and FeSn, at 1.7 and 2.6 times the measured."}, "notes": ["BoltzTraP2 interpolated the bands from 436 irreducible k-points. The sums over the Fermi surface are at 300 K, without spin–orbit coupling. The plasma frequency is Drude's, unscreened. All electrons are taken to have one mean free path λ, which isn't calculated. Correlations that make electrons heavier are left out."], "structure": {"cell": {"a": 4.015, "b": 17.285, "c": 6.434}, "sites": [["Hf", "4c", 0, 0.0427, 0.25], ["Hf", "4c", 0, 0.8435, 0.25], ["Cu", "8f", 0, 0.303, 0.55], ["Ga", "4c", 0, 0.2143, 0.25], ["Ga", "8f", 0, 0.4343, 0.0585]], "relaxed_in": "r²SCAN", "starting_structure": "a calculated one from the Alexandria database"}, "values": {"plasma_frequency_eV": 3.1, "rms_fermi_velocity_1e5_m_per_s": 5.23, "resistivity_times_mean_free_path_1e-16_ohm_m2": 28.4, "lowest_plasma_frequency_eV": 2.43, "highest_plasma_frequency_eV": 3.93, "resistivity_times_mean_free_path_along_best_axis_1e-16_ohm_m2": 18.5, "resistivity_times_mean_free_path_along_worst_axis_1e-16_ohm_m2": 43.8}, "ground_state": {"method": "r²SCAN", "program": "dft", "energy_above_hull_meV_per_atom": 21, "magnetic_order": "none"}, "notes_on_the_results": {"notes": ["The plasma frequency is 3.93 eV along a, 2.74 along c and 2.43 along b, with a root mean square of 3.10. On their own k-mesh, these sums have 0.21 states per eV and atom at the Fermi level.", "The resistivity times λ is 18.5 × 10⁻¹⁶ Ω m² along a, 34.7 along c and 43.8 along b, with a harmonic mean of 28.4."]}, "run_times": {"this_property": ["r²SCAN single point with band energies, 5 runs (14 atoms, 240 k-points): from 14 s (bands at 186 k-points) to 64 s (bands at 320 k-points) on 16 vCPUs, summing to 2.5 min.", "BoltzTraP2, band interpolation and Boltzmann transport, 3 runs (14 atoms): from 3 s (5 bands, 80 irreducible k-points) to 4 s (6 bands, 436 irreducible k-points) on 4 vCPUs (Intel Xeon), summing to 11 s.", "Together these used 41 vCPU-minutes."]}}